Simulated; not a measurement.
{"formula": "BaRhPdSb2", "space_group": "P4/nmm", "property": "plasma frequency and Fermi velocity", "method": {"name": "r²SCAN", "program": "The DFT code and BoltzTraP2 26.3.1", "known_error": "In our tests on 28 metals, its plasma frequencies missed the measured ones by 13% in the median and were mostly too high, most of all in the magnets Fe and FeSn, at 1.7 and 2.6 times the measured."}, "notes": ["BoltzTraP2 interpolated the bands from 228 irreducible k-points. The sums over the Fermi surface are at 300 K, without spin–orbit coupling. The plasma frequency is Drude's, unscreened. All electrons are taken to have one mean free path λ, which isn't calculated. Correlations that make electrons heavier are left out."], "values": {"plasma_frequency_eV": 4.28, "rms_fermi_velocity_1e5_m_per_s": 5.69, "resistivity_times_mean_free_path_1e-16_ohm_m2": 16.1, "lowest_plasma_frequency_eV": 2.96, "highest_plasma_frequency_eV": 4.81, "resistivity_times_mean_free_path_along_best_axis_1e-16_ohm_m2": 12.8, "resistivity_times_mean_free_path_along_worst_axis_1e-16_ohm_m2": 33.7}, "structure": {"origin_choice": 2, "cell": {"a": 4.766, "c": 10.472}, "sites": [["Ba", "2c", 0.25, 0.25, 0.2477], ["Rh", "2c", 0.25, 0.25, 0.6146], ["Pd", "2a", 0.75, 0.25, 0], ["Sb", "2b", 0.75, 0.25, 0.5], ["Sb", "2c", 0.25, 0.25, 0.8709]], "relaxed_in": "r²SCAN", "starting_structure": "a calculated one from the Open Quantum Materials Database"}, "ground_state": {"method": "r²SCAN", "program": "dft", "energy_above_hull_meV_per_atom": 1, "magnetic_order": "none"}, "notes_on_the_results": {"notes": ["The plasma frequency is 4.81 eV in the ab plane and 2.96 along c, with a root mean square of 4.28. On their own k-mesh, these sums have 0.51 states per eV and atom at the Fermi level.", "The resistivity times λ is 12.8 × 10⁻¹⁶ Ω m² in the ab plane and 33.7 along c, with a harmonic mean of 16.1."]}, "run_times": {"this_property": ["r²SCAN single point with band energies (10 atoms, 192 k-points, bands at 40 k-points): 20 s on 4 vCPUs (AMD EPYC).", "r²SCAN single point with band energies, 4 runs (10 atoms, 192 k-points): from 12 s (bands at 228 k-points) to 32 s (bands at 320 k-points) on 16 vCPUs (AMD EPYC), summing to 84 s.", "BoltzTraP2, band interpolation and Boltzmann transport, 3 runs (10 atoms, 7 bands): from 4 s (40 irreducible k-points) to 6 s (228 irreducible k-points) on 4 vCPUs (AMD EPYC), summing to 16 s.", "Together these used 25 vCPU-minutes."]}}